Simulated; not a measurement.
{"formula": "AgCoO2", "space_group": "P6_3/mmc", "property": "point defect", "of": {"defect": "Co vacancy"}, "method": {"name": "r²SCAN supercell at one k-point, searched from several starting structures in PBEsol, corrected for its size, and set against HSE06's band edges", "program": "VASP 6.6.1, with our DFT code for the band edges and the permittivity, and pydefect 0.10.1 for the correction"}, "notes": ["Charges from +1 to −3 were calculated, in a supercell of 96 atoms whose images lie 9.9 Å apart. There, at one mean-value k-point, away from Γ, VASP relaxed 30 defect structures with PBEsol, and then, with r²SCAN, the best at each charge that the defect held. A relaxation stops, often at its first step in the second functional, once it is predicted to gain under 4 meV more in the first or 8 meV in the second, and that gain is counted. One that runs out of steps may have up to 50 meV left. The size correction (after Kumagai and Oba) uses a static permittivity of 11.3 to 13.0 by axis.", "At a charge of −1 or above, the vacancy's holes can bond the anions around it in many ways. So further starting structures brought those anions together, or moved one towards the empty site. The most promising new structures, if any, were also relaxed in r²SCAN, and count where it finds them clearly lower. A still lower one isn't ruled out.", "O₂ is taken as no richer than at 1000 K and 1 bar, and all else is at 0 K.", "The remaining notes are on the crystal's structure and ground state.", "r²SCAN puts Cu's and Ag's filled d levels too high, so such a compound's gap is typically 0.8 to 1.5 eV too narrow, and can close."], "values": {"host_band_gap_eV": 2.76, "stable_charges": null, "transition_levels": [{"charges": "+1/0", "above_valence_band_eV": null, "below_conduction_band_eV": null}, {"charges": "0/-1", "above_valence_band_eV": null, "below_conduction_band_eV": null}, {"charges": "-1/-2", "above_valence_band_eV": null, "below_conduction_band_eV": null}, {"charges": "-2/-3", "above_valence_band_eV": null, "below_conduction_band_eV": null}], "formation_energy_with_fermi_level_at_valence_band_top_eV": {"+1": null, "0": null, "-1": null, "-2": null, "-3": 9.39}, "formation_energy_with_fermi_level_in_mid_gap_eV": null, "growth_for_these_energies": {"favours_the_defect": "most", "chemical_potentials_from_elements_at_0_K_eV": {"Co": -1.79}, "in_equilibrium_with": ["elemental Ag", "O₂ gas at 1000 K and 1 bar"]}, "opposite_growth": {"chemical_potentials_from_elements_at_0_K_eV": {"Co": -1.57}, "in_equilibrium_with": ["elemental Ag", "solid Co₃O₄ from the Materials Project"], "adds_to_formation_energy_eV": 0.22}, "unpaired_electrons": {"+1": 2, "0": 3, "-1": 2, "-2": 1, "-3": 0}}, "structure": {"cell": {"a": 2.859, "c": 12.282}, "sites": [["Ag", "2c", "1/3", "2/3", 0.25], ["Co", "2a", 0, 0, 0], ["O", "4f", "1/3", "2/3", 0.0778]], "relaxed_in": "r²SCAN", "starting_structure": "a calculated one from the Materials Project"}, "ground_state": {"method": "r²SCAN", "program": "our DFT code", "energy_above_hull_meV_per_atom": 0, "magnetic_order": "none"}, "notes_on_the_results": {"notes": ["Aligned by the mean electrostatic potential, HSE06's valence-band top lies 1.18 eV below r²SCAN's, and its conduction-band bottom 0.53 eV above r²SCAN's, whose gap is 1.06 eV with the supercell's settings. Unless it is said below, a deep level stays put while those edges move, so its depth changes by that edge's shift.", "At a charge of −3, its 6 nearest O (at first 1.91 Å away) move about 0.15 Å outwards. At a charge of −2, with one unpaired electron and 72% of the atoms' spin on two Co and four O, its 6 nearest O (at first 1.91 Å away) move about 0.15 Å outwards. At a charge of −1, with two unpaired electrons, its 6 nearest O (at first 1.91 Å away) move about 0.15 Å outwards. At a charge of 0, with three unpaired electrons, its 6 nearest O (at first 1.91 Å away) move about 0.2 Å outwards. At a charge of +1, with two unpaired electrons and 64% of the atoms' spin on six Co, its 6 nearest O (at first 1.91 Å away) move about 0.2 Å outwards.", "The following capture's numbers are only for information, and aren't settled, since the energy of one of its two charges isn't. At a charge of +1 the defect can capture an electron from the conduction-band bottom, which frees 1.64 eV. The atoms then move, by 0.5 amu^½ Å in mass-weighted distance, and give 0.07 eV to phonons, so the emission peaks at 1.57 eV. Of that relaxation, 0.03 eV is the correction for the cell's size, mostly for the ions' polarisation beyond it. The motion and its forces are only those within the cell. They relax too little within the cell for the phonons' energy to be told from noise, but by a classical estimate the band is 0.14 eV wide at half its height at 300 K. As it came, that energy is 64 meV, for a Huang–Rhys factor of 1.1, which is only for information. The two states' parabolas cross 8.8 eV up, which is the classical barrier to capture without light. Any error in HSE06's gap passes into these energies. With so little relaxation the barrier can't be told from noise either. In our tests in GaN, this method's emission peaks were 0.15 to 0.9 eV too low.", "This method gives each carrier all of its band edge's move from r²SCAN to HSE06, or none of it, though a carrier may really take a part. Carriers that several atoms near the defect share are given none, which may leave the calculated state too low at a charge of +1, 0, −1 and −2. So the energy at a charge of +1, 0, −1 or −2 turns on that, and isn't settled. That leaves the list of stable charges, the formation energy in mid-gap and the levels (+1/0), (0/−1), (−1/−2) and (−2/−3) unsettled.", "These numbers aren't settled, and are only for information. The charges that came out stable are +1, 0, −1, −2 and −3. With the Fermi level at the valence-band top, the formation energy came out at 1.92 eV at a charge of +1, 3.04 eV at 0, 4.80 eV at −1 and 6.94 eV at −2. Counted from the valence-band top, the runs put the level (+1/0) at 1.12 eV, the level (0/−1) at 1.75 eV, the level (−1/−2) at 2.14 eV and the level (−2/−3) at 2.45 eV. In mid-gap the formation energy came out at 3.04 eV.", "The size correction reaches 1.7 eV, so the energy at a charge of −3 is less sure. Each charge's spin was chosen at a k-point that splits degenerate levels, and in PBEsol unless another came close there, so a higher one may be the true one. The host's Co may turn high-spin beside a defect, which wasn't sought, so lower states may have been missed. HSE06 may make the gap of a non-magnetic compound of Co far too wide, as it does pyrite's by over 1 eV, so levels may lie nearer one edge or both than is given. The edges' error also passes into the formation energies of charged states, and of those with a shallow or localised carrier."], "on_the_method": {"known_error": "This sort of defect wasn't checked systematically, but donors' levels deeper than 0.1 eV were 0.4 eV from measured ones on average, and anion vacancies' 0.6 eV; formation energies were 0.5 eV off for Schottky and Frenkel pairs, nearly all in halides, and a like calculation of neutral oxygen vacancies was 0.8 eV off."}}, "run_times": {"this_property": ["Our DFT code, r²SCAN single point (8 atoms, 128 k-points): 3 s on 4 vCPUs (AMD EPYC 9R45).", "Our DFT code, HSE06 single point with band energies (8 atoms, 300 k-points, bands at 4 k-points): 50 s on 16 vCPUs (Intel Xeon).", "Our DFT code, r²SCAN single point with band energies (8 atoms, 300 k-points, bands at 4 k-points): 6 s on 4 vCPUs (Intel Xeon).", "Our DFT code, r²SCAN DFPT Γ-point phonons, permittivity and Born charges with their ground state (8 atoms, 363 k-points, further k-points of its own for the field's response): 21 s on 16 vCPUs (AMD EPYC).", "pydefect, finite-size charge corrections, 38 runs: 2 to 7 s each on 4 vCPUs (AMD EPYC), summing to 1.9 min.", "Its runs, timed or not, include those on the perfect crystal, and any on an element, but not those behind its hull of competing phases."]}}